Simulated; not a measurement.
{"formula": "TlPbBiCl6", "space_group": "P-31c", "property": "spin–orbit splittings at the band edges", "method": {"name": "r²SCAN with spin–orbit coupling", "program": "dft", "known_error": "In our tests on 11 semiconductors with no atom heavier than tellurium, r²SCAN's split-off energies were typically 5% under the measured ones (in Carrier and Wei, arXiv:cond-mat/0403409), while its gaps are usually too narrow, and its spin splittings have had only one test against measurement (Sakano et al., arXiv:1205.3005)."}, "notes": ["The bands, and so the gap, were made self-consistent with spin–orbit coupling, with no atom moved.", "The crystal has an inversion, which with time reversal keeps every level twofold, so no band's spins are split.", "The remaining notes are on the crystal's structure and ground state.", "Without spin–orbit coupling, the gap in r²SCAN+rVV10 of a compound of Pb, Bi or Po can be far wider than the real one, as it is in PbTe and Bi₂Te₃.", "With spin–orbit coupling a gap in r²SCAN+rVV10 is usually too narrow, so it needn't be nearer the real one than the gap without."], "structure": {"cell": {"a": 7.323, "c": 12.894}, "sites": [["Tl", "2b", 0, 0, 0], ["Pb", "2c", "1/3", "2/3", 0.25], ["Bi", "2d", "2/3", "1/3", 0.25], ["Cl", "12i", 0.018, 0.3763, 0.6281]], "relaxed_in": "r²SCAN+rVV10", "starting_structure": "a calculated one from the Alexandria database"}, "values": {"r²SCAN_gap_without_the_coupling_eV": 3.25, "r²SCAN_gap_with_the_coupling_eV": 2.39, "valence_top_at": "Γ", "conduction_bottom_at": "Γ", "valence_spin_splitting_meV": 0, "valence_spin_splitting_coefficient_α_eV_Å": 0, "conduction_spin_splitting_meV": 0, "conduction_spin_splitting_coefficient_α_eV_Å": 0}, "ground_state": {"method": "r²SCAN+rVV10", "program": "dft", "energy_above_hull_meV_per_atom": 60, "magnetic_order": "none"}, "notes_on_the_results": {"notes": ["Without the coupling, neither edge is a threefold level that lies clear of the other bands, so no split-off energy is given."]}, "run_times": {"this_property": ["r²SCAN single point, 2 runs (18 atoms): 12 s (32 k-points) and 15 s (75 k-points) on 4 vCPUs (Intel Xeon).", "r²SCAN single point with band energies (18 atoms, 32 k-points, bands at 24 k-points): 10 s on 16 vCPUs (Intel Xeon).", "r²SCAN single point with band energies (18 atoms, 32 k-points, bands at 3 k-points): 13 s on 4 vCPUs (Intel Xeon).", "r²SCAN+SOC single point with band energies (18 atoms, 32 k-points, with a search for the band edges over many further k-points): 25 s on 16 vCPUs (Intel Xeon).", "Together these used 12 vCPU-minutes."]}}